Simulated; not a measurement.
{"formula": "Zn2Sn2SbP3", "space_group": "C2", "property": "large polarons", "method": {"name": "r²SCAN+rVV10, by Fröhlich's model and Feynman's solution of it, from the band masses, the Born charges and the vibrations at Γ, with the response to a field in r²SCAN", "program": "dft", "known_error": "In our tests on six simple semiconductors and halides, the electrons' coupling lay within 20% of the value that follows from measurements in five (listed by Devreese, arXiv:cond-mat/0004497) and was half of it in CuCl (whose measured phonon we took from memory), and holes, edges of d or f bands and compounds of Pb, Bi or Po weren't tested."}, "notes": ["Spin–orbit coupling is left out. Where an edge is made of the levels of Sn or Sb, other than s levels, it can change that carrier's mass severalfold, and the other values change with the mass.", "Masses are in electron masses, at the polar phonons' energy from each band edge, and α is the Fröhlich coupling. The model leaves out short-range forces, which can trap a carrier whatever its α.", "The remaining notes are on the crystal's structure and ground state.", "Without spin–orbit coupling, a narrow gap in r²SCAN+rVV10 of a compound of Sb, Te, Hg or Tl can be too wide as well as too narrow."], "caution": "Some of these results are doubtful; see the notes after them.", "values": {"electron_frohlich_coupling": 0.067, "electron_polaron_binding_meV": 2.5, "electron_polaron_mass_m_e": 0.09, "hole_frohlich_coupling": 0.129, "hole_polaron_binding_meV": 4.8, "hole_polaron_mass_m_e": 0.25, "mean_longitudinal_polar_phonon_meV": 37}, "structure": {"cell": {"a": 12.957, "b": 5.784, "c": 5.799, "beta": 116.56}, "sites": [["Zn", "4c", 0.1353, 0, 0.8619], ["Sn", "4c", 0.1284, 0.5349, 0.3912], ["Sb", "2a", 0, 0.2332, 0], ["P", "2b", 0, 0.7947, 0.5], ["P", "4c", 0.25, 0.2703, 0.7678]], "relaxed_in": "r²SCAN+rVV10", "starting_structure": "a calculated one from the Open Quantum Materials Database"}, "ground_state": {"method": "r²SCAN+rVV10", "program": "dft", "energy_above_hull_meV_per_atom": 32, "magnetic_order": "none"}, "notes_on_the_results": {"notes": ["ε∞ is 12.33 and ε₀ is 14.5, and 1/ε∞ − 1/ε₀, as a mean over directions, is 0.0119. The longitudinal polar modes that screen most lie between 25 and 43 meV.", "Electrons, at Γ: the conductivity mass is 0.089, and α uses ⟨√m⟩² = 0.083. Summed over the polar modes, α is 0.07, and with a mean phonon of 37 meV the length √(ħ/2mω) is 35.0 Å. The polaron is bound by 2.5 meV, and its mass is 0.090.", "Holes, at Γ: the conductivity mass is 0.24, and α uses ⟨√m⟩² = 0.30. Summed over the polar modes, α is 0.13, and with a mean phonon of 37 meV the length √(ħ/2mω) is 18.4 Å. The polaron is bound by 4.8 meV, and its mass is 0.25. With the band's anisotropy, the coupling adds to the polaron's mass, to first order, as α = 0.19 would in a round band. By direction and band, the masses run from about 0.056 to 1.9 or more, so one mass stands for them only roughly.", "Each band within 0.12 eV of an edge is calculated out to 0.4 Å⁻¹ from it, and interpolated smoothly between the calculated directions. The conductivity mass is from the carriers' mean squared speed in those bands, by Boltzmann's weights. Their kT is set to two fifths of the phonons' energy, so that a parabolic band's current would be carried at that energy.", "For the coupling and the range of masses, a band is taken as a parabola in each direction, which understates α and the polaron's mass where it flattens further out. Where it doesn't reach the phonons' energy, the parabola is fitted where it comes nearest to that, and is rough. In the coupling, a split-off band counts by its Boltzmann factor at 300 K, or is left out if it's over 0.04 eV away and flat in some direction. A polaron's mass is the conductivity mass times the factor that Feynman's whole solution gives for the ellipsoid that best fits its band.", "With so narrow a calculated gap, ε∞ and a light band's mass can be far off, and the polarons' values with them."]}, "run_times": {"this_property": ["r²SCAN+rVV10 finite-difference Γ-point phonons with their ground state (8 atoms, 200 k-points): 2.0 min on 16 vCPUs (AMD EPYC).", "r²SCAN DFPT permittivity and Born charges with their ground state (8 atoms, 200 k-points, further k-points of its own for the field's response): 2.5 min on 16 vCPUs (AMD EPYC).", "r²SCAN+rVV10 single point with band energies (8 atoms, 128 k-points, bands at 105 k-points): 11 s on 16 vCPUs (AMD EPYC).", "r²SCAN+rVV10 single point with band energies, 2 runs (8 atoms, 128 k-points): 22 s (bands at 37 k-points) and 22 s (bands at 15 k-points) on 4 vCPUs (AMD EPYC).", "Together these used 77 vCPU-minutes."]}}